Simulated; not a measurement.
{"formula": "La4P2Cl3", "space_group": "P-3m1", "property": "electric field gradients and quadrupole couplings", "method": {"name": "r²SCAN+rVV10", "program": "dft", "known_error": "In our tests on 74 crystals, 83 quadrupole couplings of various elements lay typically 10% from the measured ones, and within 25% four times in five, though small ones can be far off."}, "notes": ["The gradients are for atoms at rest. Vzz is the tensor's principal value of largest size. A coupling is the size of eQVzz/h, for the isotope's tabulated quadrupole moment Q (Stone, IAEA, INDC(NDS)-0833, 2021). A site's number counts its element's sites in the structure's order."], "caution": "Some of these results are doubtful; see the notes after them.", "values": {"sites": {"La1": {"Vzz_1e21_V_per_m2": 1.93, "asymmetry": 0.0, "isotope": "139La", "quadrupole_coupling_size_MHz": 9.63, "highest_NQR_line_MHz": 2.06}, "La2": {"Vzz_1e21_V_per_m2": 3.06, "asymmetry": 0.0, "isotope": "139La", "quadrupole_coupling_size_MHz": 15.3, "highest_NQR_line_MHz": 3.27}, "P": {"Vzz_1e21_V_per_m2": 0.7, "asymmetry": 0.0}, "Cl1": {"Vzz_1e21_V_per_m2": -0.79, "asymmetry": 0.0, "Vzz_axis": "along c", "isotope": "35Cl", "quadrupole_coupling_size_MHz": 1.56, "highest_NQR_line_MHz": 0.778}, "Cl2": {"Vzz_1e21_V_per_m2": -1.29, "asymmetry": 0.0, "Vzz_axis": "along c", "isotope": "35Cl", "quadrupole_coupling_size_MHz": 2.54, "highest_NQR_line_MHz": 1.27}}}, "structure": {"cell": {"a": 4.213, "c": 16.271}, "sites": [["La", "2c", 0, 0, 0.3125], ["La", "2d", "1/3", "2/3", 0.1139], ["P", "2d", "1/3", "2/3", 0.7878], ["Cl", "1a", 0, 0, 0], ["Cl", "2d", "1/3", "2/3", 0.4151]], "relaxed_in": "r²SCAN+rVV10", "starting_structure": "a calculated one from the Alexandria database"}, "ground_state": {"method": "r²SCAN+rVV10", "program": "dft", "energy_above_hull_meV_per_atom": 7, "magnetic_order": "none"}, "notes_on_the_results": {"notes": ["At Cl1, a coarser mesh of k-points changes the gradient by 6%.", "By Löwdin's projections, Cl1's p orbital along the axis of Vzz holds 1.77 electrons, and the two across it 1.78 each on average; Cl2's p orbital along the axis of Vzz holds 1.83 electrons, and the two across it 1.80 each on average. These counts move charge from anions to cations, so they compare only between sites with like neighbours, and to about 0.03 electron. In our tests an imbalance of under 0.2 electron followed the gradient poorly.", "At La1, La2 and P, a coarser mesh of k-points may change the gradient by up to a quarter, or by 0.04 × 10²¹ V/m² where it is small."]}, "run_times": {"this_property": ["r²SCAN+rVV10 single point with electric field gradients, 2 runs (9 atoms): 6 s (900 k-points) and 9 s (1,815 k-points) on 16 vCPUs (AMD EPYC).", "r²SCAN+rVV10 single point (9 atoms, 441 k-points): 7 s on 16 vCPUs (AMD EPYC).", "Together these used 5.9 vCPU-minutes."]}}